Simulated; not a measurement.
{"fragment": "Co(C2H5)Cl", "formula": "CoC2H5Cl", "face": "CoAl(110)", "about": "Part of a network of reactions for the thermal atomic layer deposition of CoAl on itself. The slab was cut from the crystal at rev-vdW-DF2's lattice (a = 2.839 Å), and is 6.2 Å thick, with its lowest 50% of atoms held and Al and Co outermost. It's the face that NiAl and RhAl have lowest in rev-vdW-DF2, and its surface energy is 5% above that of CoAl's own lowest, (210), at the middle of the film's range of chemical potentials. In rev-vdW-DF2's tests of this slab with Cl, CO and an adatom, a finer k-mesh than the energies' moved an energy of adsorption by up to 0.02 eV (0.8%), a wider cell (where the site was the same) by 0.006 eV (0.3%), and more held layers by 0.04 eV (1.9%), where the percentages are of those energies' mean size. The clean slab has no moment in rev-vdW-DF2, but r²SCAN+rVV10 has a magnetic state that is 41 meV an atom lower, which isn't used.", "method": "Plane-wave PAW DFT. rev-vdW-DF2 made the structures and vibrations, from starts that learned potentials proposed, and r²SCAN+rVV10, optB88-vdW and RPBE are single points on those structures. optB88-vdW is close kin to rev-vdW-DF2, so their agreement shows little, and RPBE has no dispersion, so it binds large fragments too weakly. A star marks what is adsorbed. Each fragment is alone in its cell on a clean face, where a film that grows is crowded and rough. Energies are electronic, with no zero-point energy unless they say so. The slab is Al32Co32, with its lowest 32 atoms held, in a cell of 0.91 nm² by 25 Å, with a dipole correction. Its k-mesh is 2×2 shifted for structures and 3×3 shifted for energies, which are extrapolated from a Gaussian smearing of 0.2 eV. Each energy had a search for lower electronic states. rev-vdW-DF2's also tested for a magnet, and the other methods have spin only where it found one. Free molecules and solids were relaxed in rev-vdW-DF2 too, in cells and meshes of their own, and each method has one cutoff for them and the slab. Atoms count as bonded within 1.22 times the sum of their covalent radii plus 0.1 Å, and hollows of different stacking aren't told apart. Wavenumbers are with the slab held still, so by the reduced mass the stretch of a bond to one of its atoms is too low, by up to about half where that atom is much the lighter.", "search": "The learned potential PET-MAD relaxed 112 starts, which were made by docking it at random sites. It then tried 64 changes to the lowest. Another learned potential relaxed 144 more starts. DFT relaxed 5 of the proposed structures.", "known_errors": ["Against 9 binding energies of H, O and small molecules on Ru, Rh and Ir, derived from measurements, the mean absolute error was 0.33 eV (29% of the mean size) in rev-vdW-DF2, 0.49 (43%) in r²SCAN+rVV10, 0.33 (29%) in optB88-vdW and 0.29 (25%) in RPBE. In rev-vdW-DF2, all of them were too strong. RPBE's error is mostly that of NH₃ and two alkanes, which it binds too weakly or not at all. In rev-vdW-DF2, 7 differences between them of over 0.2 eV (0.61 on average) were 25% off, and 100% had the right sign. So rev-vdW-DF2 missed our pass mark (0.2 eV and 25%, with differences under 50% off and 85% right in sign). Trends between faces are barely tested. No measured case had a halogen, a precursor or a large ligand, or was on Mo or a compound.", "In all 26 whole reactions that were checked against tabulated enthalpies (of metal halides, carbonyls and RuO₄), all four methods put the way from the gaseous precursor to the film too far uphill, by a mean 1.6 to 1.9 eV a molecule (47% to 57% of the mean size). Their spread doesn't show this error, and how it's shared among the steps is unknown.", "A random 75 early fragments were searched again, about three times as hard and from another seed. In rev-vdW-DF2 that found a state over 0.1 eV lower (3% of a mean formation energy) in 6 of them, by at most 0.8 eV. The larger ones among them had had about 50 to 65 starts on PET-MAD, where later ones have 112."], "first_starts_that_became_something_else_on_PET-MAD": {"Co(C2H5)* + Cl*": 6, "CoH(C2H4)Cl*": 3, "Co(CH3CH)Cl* + H*": 1}, "formation_energy_eV": {"reaction": "Co(solid) + 2 CH4(g) + HCl(g) → Co(C2H5)Cl* + 2 H2(g)", "rev-vdW-DF2": 0.71, "optB88-vdW": 0.58, "RPBE": 1.45, "range": "0.87 eV, 95% of their mean size (0.13 eV without RPBE)", "signs": "agree"}, "in_rev-vdW-DF2": {"bonded": "Co to 2 Al and 2 Co; Cl to 1 Co", "bonds_to_the_slab_Å": {"Co1–Co(s)": [2.18, 2.6], "Co1–Al(s)": [2.64, 2.69], "Cl9–Co(s)": [2.31]}, "own_bonds_Å": {"Co1–C2": 1.93, "C2–H3": 1.11, "C2–H4": 1.1, "C2–C5": 1.52, "C5–H6": 1.11, "C5–H7": 1.1, "C5–H8": 1.1, "Co1–Cl9": 2.26}, "bader_charge_e": -0.56, "bader_charges_e": {"Co1": 0.17, "C2": -0.21, "H3": 0.0, "H4": 0.01, "C5": 0.02, "H6": 0.01, "H7": -0.01, "H8": -0.0, "Cl9": -0.55}, "work_function_eV": {"clean": 5.0, "with_it": 4.72}, "d_band_centre_of_the_bonded_atoms_when_clean_eV": -0.72, "moment_of_the_cell_μB": 2.29, "largest_move_of_a_slab_atom_Å": 0.12, "wavenumbers_cm-1": "43 53 60 80 106 110 161 175 200 223 271 461 561 835 882 975 1083 1180 1351 1385 1425 1435 2867 2902 2960 2988 3014", "poses_and_their_eV_above_it_on_the_structures_mesh": [["Co to 2 Al and 2 Co; Cl to 1 Co", 0.0], ["Co to 2 Al and 2 Co; C to 1 Co; H to 1 Co; Cl to 1 Co", 0.01], ["Co to 2 Al and 2 Co; C to 1 Co; Cl to 1 Co", 0.02], ["Co to 2 Al and 2 Co; C to 1 Co; H to 1 Co; Cl to 1 Co", 0.09]], "structure_Å": "Co1 0.00 0.00 1.70; C2 0.87 1.02 3.08; H3 -0.04 1.16 3.70; H4 1.26 2.01 2.80; C5 1.92 0.15 3.75; H6 2.20 0.56 4.73; H7 2.84 0.08 3.14; H8 1.57 -0.88 3.93; Cl9 -1.30 -1.78 2.19; Al(s) 1.41 -1.46 0.02; Al(s) -1.91 0.89 0.03; Co(s) -1.12 -1.51 -0.09; Co(s) 0.58 0.90 -0.19"}, "doubts": ["Some of these results are doubtful; see the notes after them."], "notes_on_the_results": {"doubts": ["It has a moment, but r²SCAN+rVV10 would make the whole slab a magnet. So that method ran without spin, and its energy includes rev-vdW-DF2's change with spin, of -0.36 eV.", "It had the program's warning on its electronic state: unconfirmed state.", "The solid metal has r²SCAN+rVV10's own change with spin, which is larger than rev-vdW-DF2's. So no energy against it is given in that method where the surface takes rev-vdW-DF2's."]}, "run_times": ["a search for a fragment's poses with the learned potential PET-MAD (73 atoms): 304 s on 16 vCPUs (AMD EPYC).", "relaxations with a learned potential, and not DFT (73 atoms): 22 s on one shared H100.", "rev-vdW-DF2 relaxation of a slab, 6 runs (64 to 73 atoms): 17 to 661 s each on 16 vCPUs (AMD EPYC, Intel Xeon).", "rev-vdW-DF2 single point on a slab, with a search for lower electronic states, 5 runs (64 to 73 atoms): 11 to 728 s each on 16 vCPUs (AMD EPYC).", "r²SCAN+rVV10 single point on a slab, with a search for lower electronic states, 2 runs (64 to 73 atoms): 66 to 284 s each on 16 vCPUs (AMD EPYC, Intel Xeon).", "optB88-vdW single point on a slab, with a search for lower electronic states, 2 runs (64 to 73 atoms): 23 to 1,056 s each on 16 vCPUs (AMD EPYC).", "RPBE single point on a slab, with a search for lower electronic states, 2 runs (64 to 73 atoms): 18 to 821 s each on 16 vCPUs (AMD EPYC).", "rev-vdW-DF2 force constants of an adsorbate by finite differences in the DFT code, 2 runs (73 atoms): 402 to 473 s each on 16 vCPUs (AMD EPYC)."]}